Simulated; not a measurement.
{"formula": "LaPdCrO6", "space_group": "P-31c", "property": "relaxed structure and formation energy", "method": {"name": "r²SCAN", "program": "dft", "known_error": "On oxides and halides in our tests, it missed measured formation enthalpies by 0.07 eV per atom and volumes by 1% on average. Its competing phases and elements may have used any of our builds. Put on one zero, their energies agreed within 0.13 meV per atom in nine of ten, but about one magnetic run in fifty ended in another state."}, "notes": ["A learned potential took the relaxation's first steps, and DFT finished it. No distortion of lower symmetry was looked for, except any that an order of spins or orbitals brings, so the crystal may be unstable against one.", "The hull is built from a list of measured and predicted phases of these elements, in the same method. Most of those were relaxed by a learned potential and then loosely by DFT, which in a few left the potential's cell as it was.", "In our tests the cohesive energies of 22 transition metals missed by 0.4 eV per atom on average, and a compound carries its elements' errors in proportion.", "Our list of phases has no other structure of this formula, so none was compared.", "r²SCAN can choose the wrong magnetic order, or give one to a crystal that really has none."], "caution": "Some of these results are doubtful; see the notes after them.", "values": {"formation_energy_eV_per_atom": -1.943, "energy_above_hull_meV_per_atom": 135, "cohesive_energy_eV_per_atom": 5.12, "band_gap_eV": 0.39, "gap_is_direct": false, "least_direct_gap_eV": 0.47, "density_g_per_cm3": 5.67, "volume_Å3_per_atom": 12.79, "magnetic_order": "ferromagnetic", "kind_of_order_is_decided_in_this_method": false, "net_moment_μB_per_formula_unit": 1.0, "dimensions_of_bonding": 3, "is_polar": false, "nearest_neighbours_Å": {"Cr–O": 1.86, "Pd–O": 1.97, "La–O": 2.44}, "neighbours": {"La": "6 O at 2.44 Å [LaO₆ octahedron, angles 86 to 94°]", "Pd": "6 O at 1.97 Å [PdO₆ octahedron, angles 77 to 97°]", "Cr": "6 O at 1.86 Å [CrO₆ octahedron, angles 83 to 97°]", "O": "1 Cr at 1.86 Å, 1 Pd at 1.97 Å (Cr–O–Pd 100°) and 1 La at 2.44 Å"}, "shortest_distances_of_other_pairs_Å": {"Pd–Cr": 2.94, "La–Pd": 3.9, "La–Cr": 3.9}, "lowest_mixture_of_other_formulas": [{"formula": "La2Cr3O12", "space_group": "Fddd", "share_of_atoms": 0.472, "formation_energy_eV_per_atom": -2.494, "structure_is_by_analogy": true}, {"formula": "Pd2O3", "space_group": "Cmmm", "share_of_atoms": 0.278, "formation_energy_eV_per_atom": -0.51, "structure_is_from": "OQMD"}, {"formula": "La2CrO6", "space_group": "C2/c", "share_of_atoms": 0.25, "formation_energy_eV_per_atom": -3.036, "structure_is_from": "the Materials Project"}], "energy_above_that_mixture_meV_per_atom": 135}, "structure": {"cell": {"a": 5.095, "c": 10.239}, "sites": [["La", "2b", 0, 0, 0], ["Pd", "2c", "1/3", "2/3", 0.25], ["Cr", "2d", "2/3", "1/3", 0.25], ["O", "12i", 0.0166, 0.3865, 0.6462]], "relaxed_in": "r²SCAN", "before_relaxation": {"source": "a calculated one from the Open Quantum Materials Database", "space_group": "P-31c", "cell": {"a": 5.127, "c": 10.14}, "sites": [["La", "2b", 0, 0, 0], ["Pd", "2c", "1/3", "2/3", 0.25], ["Cr", "2d", "2/3", "1/3", 0.25], ["O", "12i", 0.0159, 0.3846, 0.6433]]}}, "notes_on_the_results": {"notes": ["Through its 6 O, La shares corners with 6 Pd and 6 Cr. Through its 6 O, Pd shares edges with 3 Cr, and corners with 6 La. Through its 6 O, Cr shares edges with 3 Pd, and corners with 6 La.", "The formation energy is relative to double hcp La, fcc Pd (ferromagnetic in r²SCAN, unlike the real metal; the moments lower that metal by about 10 meV per Pd atom), antiferromagnetic bcc Cr and O₂ molecules.", "The magnetic order is undecided, since the lowest states are too close to rank with confidence.", "The gap depends on the order: in r²SCAN and on the same k-points, another state, with opposed spins and no net moment, has a gap that is 0.12 eV wider.", "The band gap is indirect, from M to Γ. Both edges of the gap belong to the majority spin. The least direct gap within one spin lies at Γ.", "Without a U, the gap in r²SCAN of a compound with moments on an open d shell can be several times too narrow."]}, "run_times": {"relaxation_and_ground_state": ["The learned potential PET-OMat, first guess at the structure, which DFT may not use (18 atoms): 8 s on 4 vCPUs (Intel Xeon).", "r²SCAN single point, 5 runs (18 atoms): from 12 s (108 k-points, light settings) to 26 s (108 k-points, spin-polarised, light settings) on 4 vCPUs (AMD EPYC), summing to 81 s.", "r²SCAN single point, 13 runs (spin-polarised): from 9 s (18 atoms, 147 k-points, light settings) to 28 s (36 atoms, 72 k-points, light settings) on 16 vCPUs (AMD EPYC), summing to 3.8 min.", "r²SCAN relaxation (18 atoms, 108 k-points, spin-polarised, 5 steps): 11 s on 16 vCPUs (AMD EPYC).", "r²SCAN single point with band energies, 2 runs (18 atoms, 256 k-points, spin-polarised): 13 s (bands at 29 k-points) and 15 s (bands at 74 k-points) on 16 vCPUs (AMD EPYC).", "Together these used 77 vCPU-minutes."]}}